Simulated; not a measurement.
{"formula": "ZrAuAl", "space_group": "Pnma", "property": "plasma frequency and Fermi velocity", "method": {"name": "r²SCAN", "program": "The DFT code and BoltzTraP2 26.3.1", "known_error": "In our tests on 28 metals, its plasma frequencies missed the measured ones by 13% in the median and were mostly too high, most of all in the magnets Fe and FeSn, at 1.7 and 2.6 times the measured."}, "notes": ["BoltzTraP2 interpolated the bands from 1078 irreducible k-points. The sums over the Fermi surface are at 300 K, without spin–orbit coupling. The plasma frequency is Drude's, unscreened. All electrons are taken to have one mean free path λ, which isn't calculated. Correlations that make electrons heavier are left out.", "These are the figures of the magnetic order that is given, and can change much with that order."], "caution": "The crystal's structure or ground state is in some doubt; see the notes after the results.", "values": {"plasma_frequency_eV": 3.17, "rms_fermi_velocity_1e5_m_per_s": 3.99, "resistivity_times_mean_free_path_1e-16_ohm_m2": 20.8, "lowest_plasma_frequency_eV": 2.79, "highest_plasma_frequency_eV": 3.59, "resistivity_times_mean_free_path_along_best_axis_1e-16_ohm_m2": 16.5, "resistivity_times_mean_free_path_along_worst_axis_1e-16_ohm_m2": 25.1, "spin_polarisation_of_current_percent": 12}, "structure": {"cell": {"a": 6.74, "b": 4.311, "c": 7.631}, "sites": [["Zr", "4c", 0.0057, 0.25, 0.2035], ["Au", "4c", 0.2894, 0.25, 0.9098], ["Al", "4c", 0.1905, 0.25, 0.5846]], "relaxed_in": "r²SCAN", "starting_structure": "a calculated one from the Alexandria database"}, "ground_state": {"method": "r²SCAN", "program": "dft", "energy_above_hull_meV_per_atom": 0, "magnetic_order": "ferromagnetic"}, "notes_on_the_results": {"notes": ["The plasma frequency is 3.59 eV along b, 3.08 along c and 2.79 along a, with a root mean square of 3.17.", "The resistivity times λ is 16.5 × 10⁻¹⁶ Ω m² along b, 22.7 along c and 25.1 along a, with a harmonic mean of 20.8.", "The mean plasma frequency is 2.38 eV for the majority spin and 2.10 eV for the minority spin, which add in squares. In these sums the two spins have 0.27 and 0.18 states per eV and atom, with root-mean-square velocities of 3.84 and 4.21 × 10⁵ m/s. With one relaxation time, the current's spin polarisation is 12%, in favour of the majority spin.", "The remaining notes are on the crystal's structure and ground state.", "DFT often gives a metal weak moments that the real one lacks, so this one's may not be real."]}, "run_times": {"this_property": ["r²SCAN single point with band energies, 8 runs (12 atoms, 384 k-points, spin-polarised): from 20 s (bands at 320 k-points) to 48 s (bands at 539 k-points) on 16 vCPUs (AMD EPYC), summing to 4.8 min.", "BoltzTraP2, band interpolation and Boltzmann transport, 4 runs (12 atoms, 18 bands): from 5 s (69 irreducible k-points) to 11 s (1,078 irreducible k-points) on 4 vCPUs (AMD EPYC), summing to 26 s.", "Together these used 79 vCPU-minutes."]}}